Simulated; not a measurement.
{"formula": "KMo5O13", "space_group": "P2_1", "property": "lattice thermal conductivity", "of": {"temperature_K": 600}, "method": {"name": "the phonons' Boltzmann equation with three-phonon, four-phonon and isotope scattering but none by spins, and wave-like tunnelling between branches, on forces from r²SCAN+U", "program": "The DFT code, phono3py 4.13 and FourPhonon 1.3, with our own scripts for the force constants", "known_error": "Our test against measurement left out runs that failed such a check."}, "notes": ["The forces are those of the ferromagnetic state that was calculated, at 0 K. Heat that the spins carry is left out, and so is their scattering of phonons. That scattering would lower the lattice's part, above all where the spins are disordered. In our test at 300 K, MnF₂, MnO and MnTe, and NiO and Fe₂O₃ with a U, came out at 0.7 to 1.4 times their measured conductivities, but Cr₂O₃ at 3.4 times.", "An element's sites are numbered in the order in which the structure lists them.", "Wavevectors q are in the reciprocal axes of the conventional cell.", "The remaining notes are on the crystal's structure and ground state.", "The gap in r²SCAN+U may be too narrow, but a U on Mo or W can also open a gap in a crystal that is really a metal.", "r²SCAN+U can choose the wrong magnetic order, or give one to a crystal that really has none.", "With a U, an order of the d orbitals can distort a crystal far more than it really does."], "caution": "Some of these results are doubtful; see the notes after them.", "structure": {"cell": {"a": 5.576, "b": 16.884, "c": 5.611, "beta": 107.46}, "sites": [["K", "2a", 0.1301, 0, 0.3578], ["Mo", "2a", 0.014, 0.7497, 0.4846], ["Mo", "2a", 0.2262, 0.3818, 0.2715], ["Mo", "2a", 0.2422, 0.6055, 0.2632], ["Mo", "2a", 0.3752, 0.18, 0.1215], ["Mo", "2a", 0.3959, 0.8216, 0.1076], ["O", "2a", 0.0001, 0.3588, 0.4915], ["O", "2a", 0.0179, 0.6407, 0.4837], ["O", "2a", 0.0694, 0.1189, 0.9936], ["O", "2a", 0.0701, 0.878, 0.9923], ["O", "2a", 0.2036, 0.5, 0.2923], ["O", "2a", 0.2159, 0.2596, 0.2846], ["O", "2a", 0.2346, 0.741, 0.2643], ["O", "2a", 0.2991, 0.2514, 0.8105], ["O", "2a", 0.3159, 0.7499, 0.7991], ["O", "2a", 0.4298, 0.6105, 0.0523], ["O", "2a", 0.4481, 0.3885, 0.0577], ["O", "2a", 0.4889, 0.3781, 0.5715], ["O", "2a", 0.4967, 0.6184, 0.5549]], "relaxed_in": "r²SCAN+U (U = 2.7 eV on Mo)", "starting_structure": "a measured one from the Crystallography Open Database"}, "values": {"conductivity_W_per_m_K": null}, "ground_state": {"method": "r²SCAN+U", "program": "dft", "energy_above_hull_meV_per_atom": 49, "magnetic_order": "ferromagnetic"}, "notes_on_the_results": {"notes": ["The conductivity isn't settled, since the fitted force constants miss the cubic forces by 37.3%, where the limit is 25%. That is a failure of the fit, which in a magnet or a metal can come of the electrons changing their state as the atoms move.", "The solution itself came to 1.78 W/(m K), as a mean over directions. That and the figures below may be far off, and count as no values. The force constants were fitted to the forces in 68 randomly displaced supercells, with Born charges found by perturbation theory with PBEsol+U, on the crystal as relaxed in that, with a U of 4.38 eV on Mo.", "By direction, the solution came to 1.99 W/(m K) along a, 1.22 along b and 1.95 along c, and its principal values are 1.22, 1.75 and 2.37. The lowest lies along b.", "The heat capacity is 2.90 MJ/(m³ K). In displacements as large as classical thermal motion's, the cubic forces are 26% of the harmonic ones. The strongest bonds set that figure, which says little of a loosely held atom. Over all the modes, most of which carry little heat, the phonons' widths are on average 6.3% of their frequencies. Four-phonon collisions make 12% of the scattering of those that carry the heat.", "Half of the heat is carried by phonons below 61 cm⁻¹, and nine tenths below 189, in a spectrum that reaches 823. Half is carried by free paths of over 7.8 nm, in modes that hold 0.57% of the heat capacity. Half is carried by phonons that are faster than 2.7 km/s, and half by those that live longer than 2.7 ps. These medians follow whichever modes still carry the heat, so more scattering can raise them.", "By frequency, in steps of 50 cm⁻¹ from zero, the shares of the heat are 36, 36, 13, 6, 2, 2 and 1%, with 4% above 350. By branch, counted from the lowest at each wavevector, the first 6 carry 21, 16, 7, 10, 11 and 3%, and the other 108 together 32%.", "These are the 8 modes with the largest shares of the heat on this mesh of 147 wavevectors, each with its number of equivalent wavevectors, its frequency, speed and lifetime, and their joint share: branch 1 at q = (0, 0, 1/7), ×2, 27 cm⁻¹, 3.4 km/s, 13 ps, 3.8%; branch 4 at q = (1/7, 0, 0), ×2, 59 cm⁻¹, 6.1 km/s, 4.1 ps, 3.8%; branch 1 at q = (0, 1/3, 0), ×2, 16 cm⁻¹, 2.9 km/s, 24 ps, 3.5%; branch 4 at q = (0, 0, 1/7), ×2, 58 cm⁻¹, 5.9 km/s, 4.1 ps, 3.5%; branch 1 at q = (1/7, 0, 0), ×2, 26 cm⁻¹, 3.4 km/s, 11 ps, 3.2%; branch 2 at q = (1/7, 0, 0), ×2, 36 cm⁻¹, 4.1 km/s, 7.5 ps, 3.1%; branch 5 at q = (0, 1/3, 1/7), ×4, 64 cm⁻¹, 5.2 km/s, 2.9 ps, 3.0%; branch 5 at q = (1/7, 1/3, 0), ×4, 65 cm⁻¹, 5.1 km/s, 2.8 ps, 2.9%. The modes nearest Γ also stand for the longer waves that the mesh misses, so their shares, and those of the lowest frequencies, depend on the mesh.", "It would be 8% higher without four-phonon scattering, the same with one isotope of each element, and 1% lower by relaxation times, which treat every collision as resisting the flow. Tunnelling between modes gives 47% of it, or 0.84 W/(m K), which is left out of the shares of the heat above. Our own correction for the longest sound waves, which phono3py's mesh samples poorly, gives 10% of the conductivity. In grains of 100 nm, whose walls scatter every phonon, it is 1.65 W/(m K), or 93% as much. That includes 0.84 W/(m K) of tunnelling, which was calculated again with the walls' scattering added to the modes' widths. Of the heat in those grains, tunnelling aside, half is carried below 65 cm⁻¹ and nine tenths below 210, and the lowest three branches carry 39%. With tunnelling, the conductivity within such a grain is 1.85 W/(m K) along a, 1.12 along b and 1.82 along c. Tunnelling isn't calculated again for the mean values without four-phonon scattering and with one isotope of each element, but is held at 0.84 W/(m K).", "By the fitted force constants, the lowest optical mode at Γ is 39 cm⁻¹, with 75% of its kinetic energy on Mo (19% on Mo1 and 17% on Mo5) and 25% on O; and the lowest mode of the waves that double the cell, at q = (0, 1/2, 0), is 25 cm⁻¹, with 68% of its kinetic energy on Mo (15% on Mo1 and 14% on Mo5) and 28% on O. Under 40 cm⁻¹ the fit can be off by tens of cm⁻¹, and can hide a weak instability. A mode can be low because its atoms are heavy, so these shares needn't show which atom is held most loosely.", "At 600 K its phonons are strongly damped. Heat then also shifts their frequencies, which is left out, and can change the value by a third or more.", "A separate calculation of its harmonic spectrum, by frozen waves, found no imaginary mode at its own wavevectors.", "The remaining notes are on the crystal's structure and ground state.", "The crystal's relaxation began in space group Cmcm with 38 atoms in the primitive cell, and didn't keep that symmetry.", "The gap depends on the magnetic order: on the k-points of the final runs in r²SCAN+U, an order with opposed spins at +18.0 meV per magnetic atom has a gap about 0.5 eV wider than the given order's.", "A U works against bonds between atoms of Mo or W, and favours moments in their place. In this crystal, atoms of Mo or W have moments, and their polyhedra share edges or faces. Not all such neighbours really bond. But if these do, their moments, their couplings and the gap may be false, and a form with shorter bonds may be more stable. An oxide may also seem much more stable than it is: of 36 with such moments, the U lowered the energy above the hull in 28, and by over 100 meV per atom in 11."]}, "run_times": {"this_property": ["Drawing of randomly displaced supercells: 16 s on 4 vCPUs (Intel Xeon).", "r²SCAN+U single point, 58 runs (spin-polarised): from 11 min (380 atoms, 5 k-points) to 72 min (304 atoms, 12 k-points) on 32 vCPUs, summing to 26 h.", "r²SCAN+U single point, 16 runs (spin-polarised): from 8.6 min (228 atoms, 2×2×2 k-mesh) to 61 min (228 atoms, 12 k-points) on 16 vCPUs, summing to 6.3 h.", "PBEsol+U single point, 8 runs (spin-polarised): from 34 s (76 atoms, 12 k-points) to 4.2 min (76 atoms, 64 k-points) on 16 vCPUs, summing to 12 min.", "PBEsol+U search for the lowest filling of the orbitals (76 atoms, 6 k-points, spin-polarised, light settings): 11 min on 16 vCPUs (Intel Xeon).", "PBEsol+U relaxation (76 atoms, 20 k-points, spin-polarised, 9 steps): 6.4 min on 16 vCPUs (Intel Xeon).", "PBEsol+U single point with band energies, 2 runs (38 atoms, 96 k-points, spin-polarised): 1.8 min (bands at 27 k-points) and 3.3 min (bands at 114 k-points) on 16 vCPUs (Intel Xeon).", "PBEsol+U DFPT permittivity and Born charges with their ground state (38 atoms, 96 k-points, further k-points of its own for the field's response, spin-polarised): 40 min on 16 vCPUs (Intel Xeon).", "phono3py and FourPhonon, phonon Boltzmann transport with three-phonon scattering and randomly sampled four-phonon processes, after a fit of force constants to given forces (38 atoms, 147 three-phonon q-points): 55 min on 32 vCPUs (Intel Xeon).", "Together these used 980 vCPU-hours."]}}